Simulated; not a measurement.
{"formula": "Ce5Sm3N8", "space_group": "R-3m", "property": "relaxed structure and formation energy", "method": {"name": "r²SCAN", "program": "our DFT code", "known_error": "On compounds of trivalent lanthanides with 4f in the core in our tests, it missed measured volumes by 1.5% and five formation enthalpies by 0.1 eV per atom on average. Its competing phases and elements may have used any of our builds. Put on one zero, their energies agreed within 0.13 meV per atom in nine of ten, but about one magnetic run in fifty ended in another state."}, "notes": ["A learned potential took the relaxation's first steps, and DFT finished it. No distortion of lower symmetry was looked for, except any that an order of spins or orbitals brings, so the crystal may be unstable against one.", "The hull is built from a list of measured and predicted phases of these elements, in the same method. Most of those were relaxed by a learned potential and then loosely by DFT, which in a few left the potential's cell as it was.", "The states at the Fermi level are averaged over about 0.1 eV.", "A label such as Ce1 counts that element's sites, in the structure's order.", "The formation energy is relative to fcc Ce, rhombohedral Sm and N₂ molecules.", "Our list of phases has no other structure of this formula, so none was compared.", "Sm is calculated as trivalent, with its 4f electrons held in the core, so their moment and levels are left out. Its PAW file is pslibrary's, regenerated with an added f projector that was set by agreement with VASP.", "Holding 4f in the core leaves false steps in formation energy from one lanthanide to the next. The energy above the hull mostly cancels these steps. r²SCAN leaves the 4f electron of trivalent Ce at the Fermi level, which can make an insulator a metal. A partly filled 4f shell has several states in r²SCAN, and a calculation can end in one that is up to 0.1 eV per atom above the lowest. A frozen 4f shell overstates the lanthanides' contraction.", "r²SCAN can give a metal moments that are too large, or that the real one lacks, and can choose the wrong order.", "The moment on Ce is the spin alone, without the orbital moment, which opposes the spin and is usually larger."], "caution": "Some of these results are doubtful; see the notes after them.", "structure": {"cell": {"a": 7.163, "c": 17.557}, "sites": [["Ce", "3a", 0, 0, 0], ["Ce", "3b", 0, 0, 0.5], ["Ce", "9d", 0.5, 0, 0.5], ["Sm", "9e", 0.5, 0, 0], ["N", "6c", 0, 0, 0.2479], ["N", "18h", 0.1656, 0.8344, 0.0842]], "relaxed_in": "r²SCAN", "before_relaxation": {"source": "a calculated one from the Alexandria database", "space_group": "R-3m", "cell": {"a": 7.148, "c": 17.506}, "sites": [["Ce", "3a", 0, 0, 0], ["Ce", "3b", 0, 0, 0.5], ["Ce", "9d", 0.5, 0, 0.5], ["Sm", "9e", 0.5, 0, 0], ["N", "6c", 0, 0, 0.2464], ["N", "18h", 0.1648, 0.8352, 0.0852]]}}, "values": {"formation_energy_eV_per_atom": -1.723, "energy_above_hull_meV_per_atom": 2, "band_gap_eV": 0.0, "states_at_fermi_level_per_eV_per_atom": 0.7, "unenhanced_sommerfeld_coefficient_mJ_per_K2_per_mol_of_atoms": 1.65, "density_g_per_cm3": 8.07, "volume_Å3_per_atom": 16.25, "magnetic_order_without_the_4f_moments_of_Sm": "antiferromagnetic", "kind_of_order_is_decided_in_this_method": false, "net_moment_without_the_4f_moments_of_Sm_μB_per_formula_unit": 0.0, "dimensions_of_bonding": 3, "is_polar": false, "nearest_neighbours_Å": {"Ce–N": 2.51, "Sm–N": 2.55}, "neighbours": {"Ce1": "6 N at 2.53 Å, 6 Sm at 3.58 Å and 6 Ce at 3.58 Å [CeN₆ octahedron]", "Ce2": "6 N at 2.53 Å, 6 Ce at 3.58 Å and 6 Sm at 3.58 Å [CeN₆ octahedron]", "Ce3": "6 N (2 at 2.51 and 4 at 2.52 Å), 8 Ce at 3.58 Å and 4 Sm at 3.58 Å [CeN₆ octahedron]", "Sm": "6 N at 2.55 Å, 4 Sm at 3.58 Å and 8 Ce at 3.58 Å [SmN₆ octahedron]", "N1": "3 Ce at 2.51 Å and 3 Sm at 2.55 Å", "N2": "4 Ce (2 at 2.52 and 2 at 2.53 Å) and 2 Sm at 2.55 Å"}, "lowest_mixture_of_other_formulas": [{"formula": "CeSmN2", "space_group": "R-3m", "share_of_atoms": 0.75, "formation_energy_eV_per_atom": -1.733, "structure_is_by_analogy": true}, {"formula": "CeN", "space_group": "Fm-3m", "share_of_atoms": 0.25, "formation_energy_eV_per_atom": -1.7, "structure_is_from": "the Materials Project"}], "energy_above_that_mixture_meV_per_atom": 2}, "notes_on_the_results": {"notes": ["Through their 6 N, Ce1 and Ce2 each share edges with 6 Ce and 6 Sm, and corners with 6 Ce (Ce–N–Ce 179°). Through its 6 N, Ce3 shares edges with 8 Ce and 4 Sm, and corners with 6 Sm. Through its 6 N, Sm shares edges with 8 Ce and 4 Sm, and corners with 6 Ce.", "The relaxed crystal is itself among the listed phases, one from Alexandria.", "The magnetic order is undecided, since the lowest states are too close to rank with confidence."]}, "run_times": {"relaxation_and_ground_state": ["The learned potential PET-OMat, first guess at the structure, which DFT may not use (16 atoms): 7 s on 4 vCPUs (Intel Xeon).", "Our DFT code, r²SCAN single point, 12 runs (16 atoms): from 10 s (5×5×5 k-mesh, light settings) to 49 s (4×4×4 k-mesh, spin-polarised, light settings) on 4 vCPUs (Intel Xeon), summing to 5.8 min.", "Our DFT code, r²SCAN single point, 13 runs (spin-polarised): from 17 s (16 atoms, 5×5×5 k-mesh, light settings) to 82 s (32 atoms, 196 k-points) on 16 vCPUs, summing to 7.1 min.", "Our DFT code, r²SCAN relaxation (16 atoms, 196 k-points, spin-polarised, 7 steps): 34 s on 16 vCPUs (Intel Xeon).", "Our DFT code, r²SCAN single point with band energies (32 atoms, 196 k-points, bands at 68 k-points, spin-polarised): 2.8 min on 16 vCPUs (Intel Xeon).", "Together these used 3.2 vCPU-hours."]}}